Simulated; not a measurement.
{"material": "amorphous Al₂SiO₅", "defect": "As in place of Al", "method": "These results are calculated by density functional theory, in the hybrid HSE06 unless a key names another functional. The film is modelled by 6 periodic cells, with no surface, which were chosen from 8 for a low energy, a wide gap and few dangling bonds. First the learned potential PET-MAD-S 1.6 quenched them from the melt at about 70 K/ps, with springs to keep hot anions from pairing. r²SCAN then aged each by keeping whichever of over 100 local disturbances lowered it, and r²SCAN+rVV10 relaxed it to zero stress. Plain r²SCAN then relaxed its atoms once more. Each site is a random Al atom of a cell. The film only relaxes about the defect, and isn't melted or annealed with it, so an impurity that was there during growth may be bonded otherwise. Our plane-wave PAW DFT code relaxed each charge at fixed volume and spin, first in r²SCAN (500 eV) from distorted starts and from the neighbouring charges' structures, and then in HSE06 (450 eV) from the best of those, at the k-point (¼, ¼, ¼), with Γ too for the band edges. Spin–orbit coupling and zero-point motion are left out. Charged cells have Kumagai and Oba's correction, and vertical levels that of Gake et al., both in our own code, with the film's dielectric constants from perturbation theory in r²SCAN, at Γ in one to three of its cells.", "known_error": "In our tests, mostly on vacancies, H and main-group guests in oxides and nitrides, a site's thermodynamic level in HSE06 moved by 0.05 eV in VASP at the same structures (root mean square), by 0.2 in a cell four times as large, and by 0.2 with 60% more starts, which moved a mean of six sites by 0.1. Most hardly moved, and a few by 1 eV or more. Those starts moved HSE06's vertical levels by 0.4 eV, and formation energies in both HSE06 and r²SCAN by 0.2, apart from two sites in Si₃N₄. Where we compared them, HSE06's gaps of such cells lay from about 1.5 eV under measured ones (SiO₂ and AlN) to about 1 over (Nb₂O₅), so whether a level near an edge is in a real film's gap isn't settled.", "check_against_measurements": "In HSE06, eleven vertical levels in amorphous oxides were 0.9 eV from measured absorption, photoemission and detrapping energies (root mean square), which misses our bar of 0.6, though an absorption also has the attraction that these leave out. The error in a change was 1.2 eV, against 2.1 for predicting none. HSE06's thermodynamic levels in two silicate glasses failed against redox potentials in melts: under 80% of pairs were in order, and changes were worse than predicting none. A melt compensates each charge and these cells don't, and the errors follow the defect's charge, by about 1 eV for each unit.", "warnings": ["Some of these results are doubtful; see the notes after them."], "definitions": "A level is the Fermi level at which two relaxed charges are equal in energy, whatever barrier lies between them. A vertical level keeps the atoms of its first charge, and has no attraction between electron and hole. Each method's edges are its own highest filled and lowest empty levels of the same cell with nothing added. They can be tail states, and they and the film's own traps can lie on the miscoordinated atoms that a fast quench leaves. U is the level at which a charge gains an electron less that at which it loses one. It is given only at sites where every carrier is on or beside the defect, and the spin on the As changes in both steps with no bond between anions made or broken, so its mean needn't be the difference of the mean levels. A carrier counts as spread if under about half of it lies in a sphere of 15 atoms' volume. So small a cell can't hold a shallow, hydrogen-like state. A state with no unpaired electron is spin-restricted. Each method has its own state of each charge, which is the lowest that it found, except that one with a spread carrier has to be 0.7 eV lower to count, and one with a carrier trapped elsewhere 0.5 eV. Charges that weren't tried can be lower, as the film itself can trap further carriers. A bond is any contact within 0.45 Å of the covalent radii's sum that no third atom bridges at over 80°. Formation energies have the Fermi level at the method's own valence edge, and exchange atoms with black As and fcc Al. They leave out what the glass itself gained, where undoing the defect shows a gain. If the As held all the change, its formal valence would be the charge plus 3. An atom's spin or share is that in its Voronoi cell.", "charges_tried": ["+2", "+1", "0", "−1"], "site": "2 of 6", "place_angstrom": [10.62, 6.99, 7.63], "bonds_of_the_Al_that_was_there_in_r2scan": "O at 1.73, O at 1.81, O at 1.82, O at 1.94, O at 2.00 Å", "the_host_cells_atoms_by_number_of_bonds_in_r2scan": {"Al": {"4": 16, "5": 11, "6": 1}, "O": {"2": 30, "3": 38, "4": 2}, "Si": {"4": 13, "5": 1}}, "structure_before_relaxing_made_from_the_r2scan_host": {"lattice_angstrom": [[11.079, -0.088, 0.298], [-0.092, 10.997, 0.283], [0.301, 0.283, 11.0]], "positions_angstrom": {"Al1": [8.32, 9.48, 2.45], "Al2": [10.05, 2.22, 4.57], "Al3": [3.9, 4.94, 5.6], "Al4": [1.14, 9.15, 8.44], "Al5": [11.02, 3.93, 8.86], "Al6": [6.73, 7.76, 1.26], "Al7": [3.5, 9.99, 9.4], "Al8": [7.45, 3.25, 11.13], "Al9": [9.58, 10.1, 8.43], "Al10": [2.56, 9.08, 6.22], "Al11": [9.04, 7.84, 9.87], "Al12": [9.25, 2.22, 7.67], "Al13": [9.83, 6.77, 1.88], "Al14": [8.51, 3.86, 2.86], "Al15": [9.54, 1.32, 1.43], "Al16": [9.08, 5.54, 4.96], "Al17": [2.67, 10.23, 3.21], "Al18": [0.98, 4.23, 3.86], "Al19": [1.66, 1.98, 1.41], "Al20": [7.14, 1.62, 5.82], "Al21": [6.53, 9.28, 9.59], "Al22": [8.64, 0.31, 10.36], "Al23": [6.57, 4.61, 5.22], "Al24": [4.54, 7.04, 9.1], "Al25": [0.09, 7.11, 4.33], "Al26": [6.05, 2.32, 2.96], "Al27": [8.04, 5.15, 8.1], "O28": [1.95, 9.27, 10.18], "O29": [0.46, 5.68, 8.0], "O30": [9.19, 2.15, 3.0], "O31": [6.58, 2.79, 4.61], "O32": [3.12, 4.11, 4.31], "O33": [7.68, 5.02, 3.88], "O34": [10.85, 0.31, 4.79], "O35": [7.87, 5.13, 6.3], "O36": [8.77, 2.04, 11.02], "O37": [8.8, 9.84, 4.04], "O38": [9.01, 0.75, 8.56], "O39": [4.33, 9.93, 3.52], "O40": [2.69, 5.3, 6.7], "O41": [7.09, 3.27, 1.89], "O42": [9.29, 3.86, 8.23], "O43": [2.78, 7.23, 0.8], "O44": [4.39, 2.6, 2.6], "O45": [6.68, 2.18, 7.42], "O46": [2.12, 1.47, 8.75], "O47": [9.19, 9.67, 6.52], "O48": [2.08, 0.93, 2.95], "O49": [10.76, 4.17, 10.54], "O50": [5.41, 6.93, 7.6], "O51": [6.47, 0.67, 2.85], "O52": [2.1, 10.29, 4.94], "O53": [2.97, 2.56, 10.99], "O54": [4.42, 0.45, 9.49], "O55": [5.19, 3.97, 6.36], "O56": [4.92, 6.14, 10.51], "O57": [1.19, 8.13, 6.9], "O58": [0.13, 1.49, 0.96], "O59": [1.9, 1.23, 6.1], "O60": [2.02, 9.55, 1.78], "O61": [4.74, 0.02, 0.97], "O62": [0.26, 10.78, 8.01], "O63": [2.81, 6.72, 8.91], "O64": [0.75, 2.51, 4.41], "O65": [9.88, 6.75, 10.98], "O66": [11.14, 8.75, 4.73], "O67": [10.19, 6.49, 6.04], "O68": [4.82, 8.81, 9.49], "O69": [8.16, 4.76, 10.61], "O70": [8.91, 10.67, 1.36], "O71": [9.78, 6.63, 3.64], "O72": [10.52, 8.4, 8.78], "O73": [4.28, 3.05, 8.61], "O74": [5.27, 7.12, 1.75], "O75": [6.09, 2.35, 10.58], "O76": [10.08, 4.07, 4.4], "O77": [3.99, 8.23, 5.79], "O78": [9.46, 4.86, 1.74], "O79": [6.57, 9.38, 2.09], "O80": [3.86, 5.07, 1.9], "O81": [1.8, 3.55, 2.3], "O82": [0.22, 7.73, 1.23], "O83": [6.73, 8.28, 5.76], "O84": [7.4, 9.39, 8.09], "O85": [1.94, 4.03, 8.9], "O86": [8.38, 7.82, 1.85], "O87": [5.28, 6.05, 5.12], "O88": [7.28, 7.98, 10.51], "O89": [6.83, 10.92, 5.97], "O90": [6.76, 10.86, 10.44], "O91": [8.91, 6.65, 8.48], "O92": [9.09, 9.67, 10.1], "O93": [6.51, 4.49, 8.61], "O94": [1.26, 5.91, 4.01], "O95": [2.74, 9.84, 7.84], "O96": [8.93, 1.95, 5.95], "O97": [11.11, 2.34, 7.89], "Si98": [5.34, 7.43, 6.08], "Si99": [1.15, 1.21, 7.51], "Si100": [1.43, 0.9, 4.54], "Si101": [9.64, 5.13, 11.1], "Si102": [5.55, 0.85, 10.54], "Si103": [7.43, 9.55, 6.48], "Si104": [10.03, 9.82, 5.03], "Si105": [1.62, 8.35, 0.8], "Si106": [2.1, 5.53, 8.14], "Si107": [5.66, 3.39, 7.85], "Si108": [2.92, 2.74, 9.41], "Si109": [3.39, 3.83, 2.73], "Si110": [5.46, 10.49, 2.56], "Si111": [4.12, 6.33, 0.95], "As112": [10.62, 6.99, 7.63]}}, "gap_in_hse06_ev": 5.74, "gap_in_r2scan_ev": 4.62, "levels": [{"charges": "+2/+1", "above_valence_edge_in_hse06_ev": 2.13, "below_conduction_edge_in_hse06_ev": 3.62, "above_valence_edge_in_r2scan_ev": 1.17}, {"charges": "+1/0", "above_valence_edge_in_hse06_ev": 2.01, "below_conduction_edge_in_hse06_ev": 3.73, "above_valence_edge_in_r2scan_ev": 1.2}, {"charges": "0/−1", "above_valence_edge_in_hse06_ev": 4.6, "below_conduction_edge_in_hse06_ev": 1.15, "above_valence_edge_in_r2scan_ev": 3.64}, {"charges": "+2/0", "above_valence_edge_in_hse06_ev": 2.07, "below_conduction_edge_in_hse06_ev": 3.68, "above_valence_edge_in_r2scan_ev": 1.19}], "vertical_levels": [{"from_charge": "+2", "to_charge": "+1", "above_valence_edge_in_hse06_ev": 4.53, "below_conduction_edge_in_hse06_ev": 1.21}, {"from_charge": "+1", "to_charge": "+2", "above_valence_edge_in_hse06_ev": -0.08, "below_conduction_edge_in_hse06_ev": 5.83, "notes_on_hse06": ["Here it lies within the valence band."]}, {"from_charge": "+1", "to_charge": "0", "above_valence_edge_in_hse06_ev": 3.85, "below_conduction_edge_in_hse06_ev": 1.89}, {"from_charge": "0", "to_charge": "+1", "above_valence_edge_in_hse06_ev": -0.13, "below_conduction_edge_in_hse06_ev": 5.87, "notes_on_hse06": ["Here it lies within the valence band."]}, {"from_charge": "−1", "to_charge": "0", "above_valence_edge_in_hse06_ev": 2.2, "below_conduction_edge_in_hse06_ev": 3.54}], "u_by_charge_in_hse06_ev": {"+1": -0.12, "0": 2.59}, "states_in_hse06": [{"charge": "+2", "unpaired_electrons": 0, "lowest_of_the_charges_tried_at_fermi_levels": "below 2.07 eV", "formation_energy_in_r2scan_ev": 4.37, "correction_included_in_hse06_ev": 1.2, "bonds_of_the_added_As": "O at 1.69, O at 1.75, O at 1.75, O at 1.84, O at 1.86 Å", "unpaired_electrons_tried_in_either_method": [0], "starts": {"HSE06": 1, "r²SCAN": 18}, "largest_force_ev_per_angstrom": 0.023, "relaxed_positions_of_atoms_that_moved_over_0.15_angstrom": {"Al9": [9.39, 10.27, 8.34], "Al12": [9.07, 2.29, 7.64], "Al14": [8.38, 3.83, 2.78], "O45": [6.81, 2.29, 7.38], "O72": [10.69, 8.16, 8.99], "O76": [10.21, 4.11, 4.57]}}, {"charge": "+1", "unpaired_electrons": 1, "carriers": "on or beside the defect", "formation_energy_in_r2scan_ev": 5.54, "correction_included_in_hse06_ev": 0.36, "bonds_of_the_added_As": "O at 1.79, O at 1.87, O at 1.89, O at 1.89, O at 1.97 Å", "atoms_with_most_spin": [{"atom": "As112", "spin": 0.39}, {"atom": "O67", "spin": 0.16, "from_the_added_atom_angstrom": 1.8, "bonds": "As at 1.79, Al at 1.85, Al at 1.87 Å"}, {"atom": "O72", "spin": 0.15, "from_the_added_atom_angstrom": 1.9, "bonds": "Al at 1.76, As at 1.87, Al at 1.93 Å"}, {"atom": "O91", "spin": 0.12, "from_the_added_atom_angstrom": 2.0, "bonds": "Al at 1.81, Al at 1.87, As at 1.97 Å"}], "unpaired_electrons_tried_in_either_method": [1], "starts": {"HSE06": 1, "r²SCAN": 17}, "largest_force_ev_per_angstrom": 0.022, "relaxed_positions_of_atoms_that_moved_over_0.15_angstrom": {"Al4": [1.6, 8.41, 8.78], "Al7": [3.52, 10.0, 9.55], "Al9": [9.58, 10.39, 8.25], "Al11": [9.17, 7.88, 9.94], "O28": [2.13, 9.13, 10.42], "O38": [8.95, 0.89, 8.57], "O39": [4.41, 10.03, 3.6], "O43": [2.71, 6.97, 1.01], "O44": [4.38, 2.47, 2.72], "O56": [4.77, 6.06, 10.46], "O57": [1.29, 7.93, 6.93], "O60": [2.1, 9.35, 2.03], "O62": [0.17, 10.9, 7.73], "O63": [2.66, 6.86, 8.93], "O66": [11.08, 8.67, 4.98], "O67": [10.39, 6.22, 6.06], "O72": [10.95, 8.0, 9.2], "O80": [4.08, 4.89, 1.91], "O84": [7.15, 9.51, 8.04], "O92": [9.2, 9.68, 9.82], "O95": [2.72, 9.63, 8.03], "Si103": [7.29, 9.63, 6.47], "Si105": [1.68, 8.2, 1.01], "As112": [10.65, 7.14, 7.57]}}, {"charge": "0", "unpaired_electrons": 0, "carriers": "on or beside the defect", "lowest_of_the_charges_tried_at_fermi_levels": "above 2.07 eV and below 4.60 eV", "formation_energy_in_r2scan_ev": 6.74, "bonds_of_the_added_As": "O at 1.81, O at 1.85, O at 1.89, O at 2.15 Å", "other_minima": [{"uncorrected_energy_over_this_in_hse06_ev": 0.08, "unpaired_electrons": 0}], "unpaired_electrons_tried_in_either_method": [0, 2], "starts": {"HSE06": 2, "r²SCAN": 34}, "largest_force_ev_per_angstrom": 0.007, "relaxed_positions_of_atoms_that_moved_over_0.15_angstrom": {"Al4": [1.58, 8.31, 8.74], "Al5": [10.8, 3.99, 8.77], "Al7": [3.49, 9.95, 9.56], "Al9": [9.54, 10.39, 8.19], "Al12": [8.95, 2.34, 7.63], "Al27": [7.95, 5.32, 8.07], "O28": [2.11, 9.09, 10.42], "O29": [0.56, 5.45, 7.89], "O35": [7.83, 5.27, 6.28], "O37": [8.82, 9.97, 3.92], "O38": [8.89, 0.88, 8.55], "O40": [2.94, 5.31, 6.87], "O42": [9.12, 3.97, 8.2], "O43": [2.72, 6.96, 1.04], "O44": [4.36, 2.47, 2.72], "O45": [6.9, 2.36, 7.39], "O47": [8.92, 9.98, 6.42], "O53": [3.05, 2.38, 10.99], "O60": [2.08, 9.34, 2.02], "O62": [0.12, 10.92, 7.73], "O63": [2.67, 6.84, 8.89], "O65": [9.76, 6.72, 11.12], "O66": [10.98, 8.76, 4.94], "O67": [10.32, 6.4, 6.15], "O68": [4.82, 8.77, 9.64], "O70": [8.97, 10.57, 1.22], "O72": [10.95, 7.82, 9.18], "O73": [4.4, 2.85, 8.54], "O80": [4.1, 4.88, 1.89], "O83": [6.59, 8.4, 5.7], "O84": [7.09, 9.56, 8.01], "O85": [2.31, 4.15, 9.18], "O89": [6.56, 11.07, 5.89], "O91": [8.78, 6.82, 8.48], "O92": [9.2, 9.66, 9.76], "O93": [6.43, 4.63, 8.57], "O95": [2.7, 9.59, 8.04], "O97": [10.99, 2.44, 7.86], "Si99": [1.04, 1.32, 7.46], "Si103": [7.18, 9.72, 6.44], "Si104": [9.93, 9.93, 5.03], "Si105": [1.67, 8.18, 1.01], "As112": [10.42, 7.7, 7.41]}}, {"charge": "−1", "unpaired_electrons": 1, "carriers": "on or beside the defect", "lowest_of_the_charges_tried_at_fermi_levels": "above 4.60 eV", "formation_energy_in_r2scan_ev": 10.38, "correction_included_in_hse06_ev": 0.13, "bonds_of_the_added_As": "O at 1.78, O at 1.81 Å", "atoms_with_most_spin": [{"atom": "As112", "spin": 0.63}], "unpaired_electrons_tried_in_either_method": [1], "starts": {"HSE06": 1, "r²SCAN": 36}, "largest_force_ev_per_angstrom": 0.047, "relaxed_positions_of_atoms_that_moved_over_0.15_angstrom": {"Al4": [1.26, 8.06, 8.1], "Al7": [3.32, 9.92, 9.51], "Al9": [9.89, 10.14, 8.41], "Al13": [9.9, 6.76, 2.15], "Al17": [2.76, 10.28, 3.33], "Al24": [4.39, 7.15, 9.02], "Al25": [0.31, 7.13, 4.92], "Al27": [7.95, 4.97, 8.24], "O28": [2.15, 9.28, 10.62], "O32": [3.33, 4.21, 4.25], "O35": [7.89, 4.96, 6.39], "O37": [8.8, 10.0, 3.99], "O39": [4.43, 10.11, 3.6], "O40": [2.9, 5.15, 6.91], "O43": [2.8, 7.03, 1.1], "O44": [4.38, 2.45, 2.68], "O47": [8.98, 10.04, 6.53], "O50": [5.29, 7.04, 7.56], "O51": [6.58, 0.69, 2.62], "O53": [2.98, 2.4, 11.02], "O56": [4.7, 6.14, 10.35], "O57": [1.41, 7.8, 6.34], "O59": [2.07, 1.42, 6.03], "O60": [2.0, 9.26, 2.24], "O61": [4.71, -0.12, 0.91], "O62": [0.25, 11.0, 7.56], "O63": [2.56, 6.88, 8.8], "O66": [10.86, 8.73, 5.09], "O67": [10.17, 6.18, 6.31], "O71": [9.96, 6.63, 3.91], "O72": [10.68, 8.42, 8.74], "O74": [5.4, 6.9, 1.63], "O77": [4.03, 8.37, 5.67], "O80": [4.06, 4.79, 1.68], "O82": [0.26, 7.59, 1.3], "O83": [6.66, 8.46, 5.67], "O84": [7.05, 9.47, 8.01], "O85": [2.05, 4.03, 9.14], "O89": [6.65, 11.09, 5.86], "O91": [8.59, 6.62, 8.53], "O92": [9.1, 9.68, 9.94], "O93": [6.39, 4.44, 8.68], "O94": [1.27, 5.81, 4.32], "O95": [2.53, 9.43, 7.96], "O97": [11.21, 2.51, 7.82], "Si99": [1.2, 1.34, 7.39], "Si103": [7.25, 9.76, 6.47], "Si104": [9.91, 9.96, 5.11], "Si105": [1.7, 8.23, 1.05], "Si106": [2.08, 5.4, 8.21], "Si111": [4.16, 6.19, 0.9], "As112": [8.99, 7.35, 6.92]}}], "notes_on_the_results": {"warnings": ["HSE06 often shares a hole between two O in silica, as at five of our six sites of Al there, where spin resonance finds it on one."]}}